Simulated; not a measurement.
{"formula": "Cs2PbCd2Te4", "space_group": "C2/m", "property": "band gap", "method": {"name": "HSE06, without phonons or spin–orbit coupling, but for the values that name the coupling", "program": "dft", "known_error": "In our tests on 56 compounds of Tl, Pb or Bi, HSE06 without spin–orbit coupling missed the measured gap by 0.5 eV on average, and was usually too wide."}, "notes": ["HSE06's band edges were sought on its k-mesh, at points where the ground state's bands lie at or near their edges, and where its own levels pointed to a narrower gap. So a place that symmetry doesn't fix is usually taken from those bands, and is only rough.", "The change that spin–orbit coupling makes to the gap is from HSE06 made self-consistent with it.", "In our tests on 16 gaps under 4 eV, HSE06 with the coupling was 0.2 eV narrower than measured on average, and it can be 1 eV narrower in an ionic crystal.", "Coordinates of k are in the reciprocal axes of the conventional cell."], "values": {"band_gap_eV": 1.87, "gap_type": "indirect", "valence_top_at": "near k = (1, 0.2, −0.5)", "conduction_bottom_at": "zone-boundary point k = (0, 0, 0.5)", "least_direct_gap_eV": 2.12, "least_direct_gap_at": "near k = (0, 0.12, 0.5)", "band_gap_with_spin_orbit_eV": 1.6, "least_direct_gap_with_spin_orbit_eV": 1.78}, "structure": {"cell": {"a": 17.379, "b": 4.684, "c": 8.93, "beta": 108.76}, "sites": [["Cs", "4i", 0.1288, 0, 0.553], ["Pb", "2a", 0, 0, 0], ["Cd", "4i", 0.3309, 0, 0.0247], ["Te", "4i", 0.2021, 0, 0.1763], ["Te", "4i", 0.4851, 0, 0.2442]], "relaxed_in": "r²SCAN+rVV10", "starting_structure": "a calculated one from the Alexandria database"}, "ground_state": {"method": "r²SCAN+rVV10", "program": "dft", "energy_above_hull_meV_per_atom": 0, "band_gap_eV": 1.49, "band_gap_with_spin_orbit_eV": 1.28, "magnetic_order": "none"}, "run_times": {"this_property": ["HSE06 single point with band energies, 2 runs (9 atoms): 14 s (12 k-points, bands at 3 k-points) and 43 s (48 k-points, bands at 5 k-points) on 16 vCPUs (Intel Xeon).", "HSE06+SOC single point with band energies (9 atoms, 12 k-points, bands at 3 k-points): 54 s on 16 vCPUs (AMD EPYC).", "Together these used 30 vCPU-minutes."]}}